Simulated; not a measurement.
{"formula": "LiBa2OsO6", "space_group": "Fm-3m", "property": "band gap", "method": {"name": "HSE06, without phonons or spin–orbit coupling", "program": "dft", "known_error": "In our one test on a magnet of a 4d or 5d metal HSE06's gap was about 2 eV wider than the measured one, and in 44 magnetic insulators of 3d metals it missed by 0.7 eV on average."}, "notes": ["The least direct gap is taken within one spin.", "HSE06's band edges were sought on its k-mesh, at points where the ground state's bands lie at or near their edges, and where its own levels pointed to a narrower gap. So a place that symmetry doesn't fix is usually taken from those bands, and is only rough.", "HSE06 with spin–orbit coupling isn't set up here for magnets.", "Spin–orbit coupling, which is left out, may change this gap.", "An atomic sphere holds only a third to three quarters of a 4d or 5d ion's spin.", "Coordinates of k are in the reciprocal axes of the conventional cell.", "The remaining notes are on the crystal's structure and ground state.", "Without a U, r²SCAN can turn an insulating oxide or halide with moments into a metal.", "The magnetic orders were compared without spin–orbit coupling, which is strong on Os, and can change which is lowest.", "r²SCAN can give a metal moments that are too large, or that the real one lacks, and can choose the wrong order."], "caution": "Some of these results are doubtful; see the notes after them.", "values": {"band_gap_eV": 1.06, "gap_type": "between opposite spins", "valence_top_at": "near k = (0.52, 0.52, 0)", "conduction_bottom_at": "X", "least_direct_gap_eV": 1.13, "least_direct_gap_at": "near k = (0.53, 0.27, 0.27)", "band_gap_with_spin_orbit_eV": null, "sizes_of_the_largest_moments_within_atomic_spheres_μB": {"Os": 0.43}}, "structure": {"cell": {"a": 8.099}, "sites": [["Li", "4a", 0, 0, 0], ["Ba", "8c", 0.25, 0.25, 0.25], ["Os", "4b", 0.5, 0.5, 0.5], ["O", "24e", 0.2669, 0, 0]], "relaxed_in": "r²SCAN", "starting_structure": "a measured one from the Crystallography Open Database"}, "ground_state": {"method": "r²SCAN", "program": "dft", "energy_above_hull_meV_per_atom": 0, "band_gap_eV": 0.0, "band_gap_with_spin_orbit_eV": 0.0, "magnetic_order": "ferromagnetic"}, "notes_on_the_results": {"notes": ["The valence top is in the majority spin, and the conduction bottom in the other.", "HSE06's state is the lower of two that were found with the d or f orbitals filled differently, by 22 meV per atom.", "HSE06 can hold up moments and open a false gap in a compound of a 4d or 5d metal that is really a metal, as many ruthenates and molybdates are.", "The structure was relaxed as a metal's, since r²SCAN leaves it no gap."]}, "run_times": {"this_property": ["HSE06 single point with band energies, 3 runs (10 atoms, 5×5×5 k-mesh, spin-polarised): from 98 s (bands at 4 k-points) to 4.2 min (bands at 14 k-points) on 16 vCPUs (AMD EPYC), summing to 7.5 min.", "PBEsol+U single point, 3 runs (10 atoms, 16 k-points, spin-polarised): 5 s each on 4 vCPUs, summing to 15 s.", "PBEsol+U search for the lowest filling of the orbitals (10 atoms, 16 k-points, spin-polarised, light settings): 19 s on 4 vCPUs (AMD EPYC).", "PBEsol+U single point (10 atoms, 16 k-points, spin-polarised): 5 s on 4 vCPUs (AMD EPYC).", "Together these used 2.1 vCPU-hours."]}}